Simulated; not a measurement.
{"material": "Pm-3m HoHg(100) on Fm-3m VN(100)", "family": "joints between two conductors", "design": {"substrate": "VN", "film": "HoHg", "fit": 1}, "method": "One abrupt interface between two stoichiometric slabs in vacuum, at 0 K, with the film strained to the substrate. Indices are on the axes of each space group's standard setting. Each crystal was relaxed beforehand in r²SCAN+rVV10 in VASP. The learned potential PET-MAD ranked its faces and endings, and with D3 chose the arrangement, and but for magnetic metals and some other magnets set the film's thinning and inner displacements and each slab's far face, which DFT holds as they are. r²SCAN+rVV10 in our DFT code (PAW, 480 eV, dipole correction) relaxed up to 6 Å on each side of the interface, and the same atoms of each slab alone, for up to three pairs of endings. The values are those of the pair with the highest work of separation less the cost of its two cuts, which is the potential's less what the bare slabs gain in DFT.", "check_against_measurements": {"summary": "The works were compared with published values for 30 pairs. The 6 pairs of solid elements, whose values rest on estimated surface energies, were 0.27 J/m² off (root mean square), but the 24 of a metal on a carbide, nitride or boride, mostly measured as liquid drops and then raised by 28% (the median by which the solid metals' calculated surface energies exceed their liquids' measured surface tensions), were 1.3 J/m² too high on average, and their differences hardly beat predicting none (1.15 against 1.26 J/m²). The work functions of 41 faces, nearly all of elements, were 0.31 eV off, and 0.11 eV too low on average. Works between other compounds, and the distance, are unchecked. About a fifth of the library was added after this comparison: most of its magnets, ordered alloys and semimetals, every crystal of over 24 atoms, and those with Pr, Nd or a noble gas.", "properties": {"work of separation": {"bar": "missed, with an error in a change of 1.18 J/m², against a bar of 0.45 and 1.44 for predicting no change", "least_change_taken_as_resolved": "1.45 J/m²"}, "contact potential": {"bar": "missed, with an error in a change of 0.41 eV, against a bar of 0.30 and 0.82 for predicting no change", "least_change_taken_as_resolved": "0.45 eV"}}}, "known_limit": "Where our DFT code holds a lanthanide's 4f shell in the core, it uses pslibrary's PAW files with an added f projector. That projector was set by agreement with VASP, so a repeat in VASP isn't wholly independent.", "warnings": ["VN is taken to have no magnetic order, and so has no spin here, whether or not r²SCAN would give it a moment.", "The 4f electrons of Ho are held in the core, as for a trivalent atom, by pslibrary's PAW files with an added f projector that was set by agreement with VASP.", "Nothing tests how far the two crystals would react in time, or whether this interface could be grown. Other faces, endings or oxygen contents can give very different values."], "substrate": {"formula": "VN", "space_group": "Fm-3m", "lattice_lengths_A": [4.099, 4.099, 4.099], "face": "(100)", "cells_in_the_ending": 1, "outer_planes_before_relaxing": "VN, VN at 2.0 Å", "on_the_relaxed_bare_face": "each element's outermost atom lies at a depth of 0.0 Å for N and 0.3 Å for V", "bare_work_function_eV": 3.68}, "film": {"formula": "HoHg", "space_group": "Pm-3m", "lattice_lengths_A": [3.66, 3.66, 3.66], "face": "(100)", "cells_in_the_ending": 1, "outer_planes_before_relaxing": "Ho, Hg at 1.8 Å", "on_the_relaxed_bare_face": "each element's outermost atom lies at a depth of 0.0 Å for Ho and 1.5 Å for Hg", "note": "The lattice lengths are the unstrained crystal's, and the bare levels the strained film's.", "bare_work_function_eV": 3.45}, "fit": "5 cells of HoHg(100) on 8 of VN(100), with [02-1] along [001], in 67.2 Å² and 136 atoms; the film is strained by +0.2% and +0.2% in the plane and −0.2% along its normal", "values": {"work_of_separation_J_per_m2": 2.7, "shortest_distance_across_A": 2.23, "contact_potential_eV": -0.23}, "standard_errors": {}, "definitions": {"work_of_separation_J_per_m2": "The energy to part the interface into two relaxed slabs, with the film still strained.", "shortest_distance_across_A": "The shortest distance between an atom of the substrate and one of the film.", "contact_potential_eV": "The film's work function less the substrate's, on the bare faces that join."}, "search": ["the learned potential PET-MAD, with D3's dispersion, relaxed 32 placings of 2 pairs of endings, and has a work of separation of 2.57 J/m² for this one", "VN ends, before relaxing and in one cell of its face, in VN, VN at 2.0 Å", "HoHg ends, before relaxing and in one cell of its face, in Ho, Hg at 1.8 Å", "the potential has no spin, and was given Y in place of Ho"], "other_endings": [], "bonding": "shortest distance across 2.23 Å (Ho–N, the film's atom first); contacts within 1.17 times their covalent radii and 0.7 Å of both atoms' shortest: Ho–N 11.9 per nm² at 2.23–2.70 Å, Ho–V 6.0 per nm² at 2.81–2.88 Å", "structure": {"cell_A": [[5.797, 5.797, 0.0], [-5.797, 5.797, 0.0], [0.0, 0.0, 40.32]], "symbols": "V N V N V N V N V N V N V N V N V N V N V N V N V N V N V N V N V N V N V N V N V N V N V N V N V N V N V N V N V N V N V N V N V N V N V N V N V N V N V N V N V N V N V N V N V N V N V N V N Hg Ho Hg Ho Hg Ho Hg Ho Hg Ho Hg Ho Hg Ho Hg Ho Hg Ho Hg Ho Hg Ho Hg Ho Hg Ho Hg Ho Hg Ho Hg Ho Hg Ho Hg Ho Hg Ho Hg Ho", "substrate_atoms": 96, "positions_from_the_learned_potential_A": [[-1.45, 4.35, 7.67], [-2.89, 5.8, 7.42], [2.9, 8.69, 9.47], [-1.45, 4.35, 9.58], [-1.45, 4.35, 11.62], [-2.9, 2.9, 11.62], [2.91, 8.55, 13.55], [-1.44, 4.25, 13.68], [-1.53, 4.31, 15.86], [2.89, 8.65, 15.71], [2.88, 8.68, 17.67], [-1.41, 4.32, 17.84], [-1.45, 7.25, 7.67], [-2.89, 8.7, 7.42], [-2.9, 5.79, 9.47], [-1.45, 7.24, 9.58], [-1.45, 7.25, 11.62], [-2.9, 5.8, 11.62], [-2.71, 5.79, 13.55], [-1.45, 7.34, 13.68], [-1.38, 7.3, 15.78], [-2.86, 5.8, 15.67], [-2.68, 5.98, 17.64], [-1.37, 7.37, 17.99], [1.45, 1.45, 7.67], [0.0, 2.9, 7.42], [0.0, 11.59, 9.47], [-4.34, 7.24, 9.58], [1.45, 1.45, 11.62], [0.0, 0.0, 11.62], [0.03, 11.42, 13.55], [-4.33, 7.16, 13.68], [-4.37, 7.18, 15.8], [-0.0, 11.57, 15.62], [5.79, 5.8, 17.59], [-4.21, 7.19, 18.06], [1.45, 4.35, 7.67], [0.0, 5.8, 7.42], [0.0, 2.9, 9.47], [1.45, 4.35, 9.58], [1.45, 4.35, 11.62], [0.0, 2.9, 11.62], [0.16, 2.9, 13.55], [1.45, 4.44, 13.68], [1.46, 4.41, 15.77], [0.03, 2.93, 15.67], [0.21, 2.69, 17.63], [1.4, 4.23, 18.02], [1.45, 7.25, 7.67], [0.0, 8.7, 7.42], [0.0, 5.79, 9.47], [1.45, 7.24, 9.58], [1.45, 7.25, 11.62], [0.0, 5.8, 11.62], [-0.17, 5.8, 13.55], [1.37, 7.26, 13.68], [1.43, 7.18, 15.83], [-0.04, 5.78, 15.62], [0.01, 5.8, 17.58], [1.41, 7.24, 17.87], [-4.35, 4.35, 7.67], [-5.79, 5.8, 7.42], [0.0, 8.69, 9.47], [-4.34, 4.35, 9.58], [1.45, 10.15, 11.62], [-0.0, 8.7, 11.62], [0.02, 8.87, 13.56], [-4.24, 4.35, 13.68], [-4.29, 4.36, 15.86], [0.05, 8.74, 15.67], [-0.18, 8.93, 17.61], [-4.33, 4.39, 17.87], [4.35, 4.35, 7.67], [2.9, 5.8, 7.42], [-2.9, 8.69, 9.47], [-1.45, 10.14, 9.58], [-1.45, 10.15, 11.62], [2.9, 2.9, 11.62], [2.72, 2.91, 13.53], [4.27, 4.37, 13.67], [4.31, 4.36, 15.75], [2.87, 2.89, 15.56], [-2.87, 8.7, 17.42], [4.23, 4.43, 17.98], [-1.45, 1.45, 7.67], [-2.89, 2.9, 7.42], [2.9, 5.79, 9.47], [-1.45, 1.45, 9.58], [-1.45, 1.45, 11.62], [2.9, 5.8, 11.62], [2.89, 6.0, 13.55], [-1.36, 1.44, 13.68], [-1.35, 1.52, 15.85], [2.93, 5.86, 15.66], [2.68, 5.62, 17.61], [4.36, 7.22, 17.86], [0.46, 1.75, 32.9], [-0.7, 4.07, 31.22], [0.46, 1.76, 29.34], [-0.7, 4.07, 27.47], [0.46, 1.75, 25.64], [-0.71, 4.09, 23.77], [0.5, 1.81, 21.92], [-0.8, 4.22, 20.05], [-1.86, 6.38, 32.9], [2.78, 2.91, 31.22], [-1.85, 6.4, 29.34], [2.78, 2.91, 27.47], [-1.86, 6.39, 25.64], [2.78, 2.91, 23.8], [-1.92, 6.46, 21.88], [2.68, 2.91, 20.04], [-0.7, 9.86, 32.9], [3.94, 6.39, 31.22], [-0.69, 9.88, 29.34], [3.94, 6.39, 27.47], [-0.7, 9.87, 25.64], [3.96, 6.38, 23.78], [-0.75, 9.77, 21.85], [4.15, 6.48, 20.04], [2.78, 8.7, 32.9], [-4.18, 5.23, 31.22], [2.78, 8.72, 29.34], [-4.18, 5.23, 27.47], [2.78, 8.71, 25.64], [-4.19, 5.21, 23.77], [2.79, 8.67, 21.79], [-4.28, 5.12, 20.06], [1.62, 5.23, 32.9], [0.46, 7.55, 31.22], [1.62, 5.24, 29.34], [0.46, 7.55, 27.47], [1.62, 5.23, 25.64], [0.47, 7.53, 23.77], [1.7, 5.21, 21.89], [0.55, 7.38, 20.03]], "relaxed_positions_A": [[-1.45, 4.35, 7.67], [-2.89, 5.8, 7.42], [2.9, 8.69, 9.47], [-1.45, 4.35, 9.58], [-1.45, 4.35, 11.62], [-2.9, 2.9, 11.62], [2.76, 8.66, 13.56], [-1.46, 4.21, 13.69], [-1.46, 4.31, 15.81], [2.86, 8.7, 15.73], [2.81, 8.53, 17.68], [-1.44, 4.29, 17.87], [-1.45, 7.25, 7.67], [-2.89, 8.7, 7.42], [-2.9, 5.79, 9.47], [-1.45, 7.24, 9.58], [-1.45, 7.25, 11.62], [-2.9, 5.8, 11.62], [-2.68, 5.77, 13.56], [-1.43, 7.33, 13.69], [-1.47, 7.28, 15.81], [-2.86, 5.78, 15.71], [-2.8, 5.96, 17.67], [-1.34, 7.27, 17.95], [1.45, 1.45, 7.67], [0.0, 2.9, 7.42], [0.0, 11.59, 9.47], [-4.34, 7.24, 9.58], [1.45, 1.45, 11.62], [0.0, 0.0, 11.62], [0.03, 11.7, 13.58], [-4.28, 7.19, 13.69], [-4.3, 7.17, 15.81], [-0.01, 11.61, 15.67], [5.78, 5.94, 17.59], [-4.24, 7.3, 17.92], [1.45, 4.35, 7.67], [0.0, 5.8, 7.42], [0.0, 2.9, 9.47], [1.45, 4.35, 9.58], [1.45, 4.35, 11.62], [0.0, 2.9, 11.62], [0.04, 2.81, 13.57], [1.43, 4.36, 13.65], [1.42, 4.33, 15.73], [0.02, 2.87, 15.67], [0.01, 2.75, 17.59], [1.48, 4.17, 17.92], [1.45, 7.25, 7.67], [0.0, 8.7, 7.42], [0.0, 5.79, 9.47], [1.45, 7.24, 9.58], [1.45, 7.25, 11.62], [0.0, 5.8, 11.62], [-0.21, 5.76, 13.58], [1.39, 7.18, 13.69], [1.47, 7.19, 15.81], [-0.04, 5.79, 15.66], [0.18, 5.64, 17.58], [1.34, 7.23, 17.94], [-4.35, 4.35, 7.67], [-5.79, 5.8, 7.42], [0.0, 8.69, 9.47], [-4.34, 4.35, 9.58], [1.45, 10.15, 11.62], [0.0, 8.7, 11.62], [0.15, 8.7, 13.58], [-4.32, 4.42, 13.68], [-4.34, 4.38, 15.79], [0.04, 8.69, 15.67], [-0.19, 8.86, 17.57], [-4.35, 4.4, 17.86], [4.35, 4.35, 7.67], [2.9, 5.8, 7.42], [-2.9, 8.69, 9.47], [-1.45, 10.14, 9.58], [-1.45, 10.15, 11.62], [2.9, 2.9, 11.62], [2.81, 2.84, 13.57], [4.36, 4.36, 13.63], [4.38, 4.37, 15.73], [2.88, 2.91, 15.64], [-2.7, 8.79, 17.52], [4.32, 4.52, 17.92], [-1.45, 1.45, 7.67], [-2.89, 2.9, 7.42], [2.9, 5.79, 9.47], [-1.45, 1.45, 9.58], [-1.45, 1.45, 11.62], [2.9, 5.8, 11.62], [2.87, 5.9, 13.57], [-1.48, 1.46, 13.69], [-1.49, 1.51, 15.81], [2.92, 5.78, 15.64], [2.69, 5.71, 17.53], [4.24, 7.18, 17.93], [0.01, 1.45, 32.67], [-1.15, 3.77, 31.0], [0.01, 1.46, 29.11], [-1.15, 3.77, 27.24], [0.01, 1.46, 25.41], [-1.15, 3.84, 23.61], [0.01, 1.46, 22.05], [-1.24, 4.03, 20.08], [-2.31, 6.09, 32.67], [2.33, 2.61, 31.0], [-2.31, 6.1, 29.11], [2.33, 2.62, 27.24], [-2.31, 6.09, 25.41], [2.32, 2.65, 23.69], [-2.39, 6.28, 21.79], [1.86, 2.52, 20.0], [-1.15, 9.57, 32.67], [3.49, 6.09, 31.0], [-1.15, 9.58, 29.11], [3.49, 6.09, 27.24], [-1.15, 9.57, 25.41], [3.5, 6.06, 23.69], [-1.31, 9.44, 21.75], [3.95, 6.19, 20.01], [2.33, 8.41, 32.67], [-4.63, 4.93, 31.0], [2.33, 8.42, 29.11], [-4.63, 4.93, 27.24], [2.33, 8.41, 25.41], [-4.64, 4.87, 23.6], [2.4, 8.23, 21.79], [-4.55, 4.68, 20.07], [1.17, 4.93, 32.67], [0.01, 7.25, 31.0], [1.17, 4.94, 29.11], [0.01, 7.25, 27.24], [1.17, 4.93, 25.41], [0.01, 7.25, 23.63], [1.33, 5.06, 21.75], [0.01, 7.25, 19.96]], "largest_force_eV_per_A": 0.077}, "run_times": ["structure search with the learned potential PET-MAD and D3 (136 atoms): 188 s on 16 vCPUs (Intel Xeon).", "r²SCAN+rVV10 relaxation of a slab in our DFT code, 5 runs (96 to 136 atoms): 127 to 915 s each on 16 vCPUs (AMD EPYC, Intel Xeon).", "r²SCAN+rVV10 single point of a slab in our DFT code, 2 runs (96 to 136 atoms): 75 to 289 s each on 16 vCPUs (AMD EPYC).", "r²SCAN+rVV10 relaxation of a slab in our DFT code (40 atoms): 293 s on 16 vCPUs (Intel Xeon).", "r²SCAN+rVV10 single point of a slab in our DFT code (40 atoms): 114 s on 16 vCPUs (AMD EPYC)."]}